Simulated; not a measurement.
{"formula": "BeSiAs2", "space_group": "I-42d", "property": "orbital make-up of the electronic states", "method": {"name": "r²SCAN, with Löwdin's projections of the states", "program": "our DFT code", "known_error": "In our tests on 61 crystals, our DFT code and VASP agreed within 0.05 eV on a centre and 1 point on a share nine times in ten, but another choice of orbitals often changes a share by 10 to 60% of itself, and typically moves a centre by 0.1 eV, or by 0.3 for an early metal's d and 0.7 for a metal's p."}, "notes": ["Our DFT code projects the states on free atoms' orbitals, made orthogonal by Löwdin's method, and our own script averages over energy, so counts and shares are approximate.", "A shell's centre is the mean energy of the middle 80% of its filled states, over all its element's atoms, and its marks are the means around their 10% and 90% points. Its count includes its share of the bonds, so a formally empty shell has one too.", "Energies are from the valence-band top, and states are counted down to −17 eV. A shell may have gaps between its marks, so its centre is a mean and needn't be a level. Weight in a distant band can pull a mark far out, and the centre too.", "The shares of the highest filled and the lowest empty state are means over any states that are degenerate with them. Those within 0.3 eV can differ, since a flatter band nearby can outweigh that state.", "The remaining notes are on the crystal's structure and ground state.", "The gap in r²SCAN is typically 20 to 30% too narrow, by our tests."], "caution": "Some of these results are doubtful; see the notes after them.", "structure": {"cell": {"a": 5.334, "c": 10.646}, "sites": [["Be", "4a", 0, 0, 0], ["Si", "4b", 0, 0, 0.5], ["As", "8d", 0.2331, 0.25, 0.125]], "relaxed_in": "r²SCAN", "starting_structure": "a calculated one from the Materials Project"}, "values": {"filled_shells": {"Si 3p": {"electrons_per_atom": 2.4, "centre_eV": null, "lower_mark_eV": null, "upper_mark_eV": -1.8}, "As 4s": {"electrons_per_atom": 1.4, "centre_eV": -11.24, "lower_mark_eV": -12.9, "upper_mark_eV": -6.3}, "As 4p": {"electrons_per_atom": 3.6, "centre_eV": -3.28, "lower_mark_eV": -6.7, "upper_mark_eV": -1.1}}, "shares_within_0.3_eV_of_the_valence_band_top_percent": {"As 4p": 77, "Si 3p": 8, "As 4s": 1, "the rest": 15}, "shares_within_0.3_eV_of_the_conduction_band_bottom_percent": {"Si 3p": 28, "As 4p": 16, "As 4s": 15, "the rest": 41}, "shares_of_the_highest_filled_state_percent": {"As 4p": 81, "Si 3p": 6, "the rest": 13}, "shares_of_the_lowest_empty_state_percent": {"Si 3p": 30, "As 4s": 17, "As 4p": 13, "the rest": 40}}, "ground_state": {"method": "r²SCAN", "program": "our DFT code", "energy_above_hull_meV_per_atom": 0, "magnetic_order": "none"}, "notes_on_the_results": {"notes": ["Part of Si 3p lies far down, among the s bands, which pull its lower mark down to −11.5 eV, and can pull its centre too, which comes out at −4.70 eV, so neither is given as a value.", "The rest of the states lies in shells that aren't named, such as most elements' outer s, or in no orbital, as between the atoms. At the conduction-band bottom it is so large that the named shells are a poor description."]}, "run_times": {"this_property": ["Our DFT code, r²SCAN single point with density of states (8 atoms, 6×6×6 k-mesh, 12×12×12 k-mesh for the density of states): 10 s on 16 vCPUs (AMD EPYC)."]}}